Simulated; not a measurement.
{"formula": "NbP2Se6", "space_group": "P1", "property": "piezoelectric response", "method": {"name": "r²SCAN+rVV10, from the Berry phases and stresses of strained cells, the Born charges and the vibrations at Γ, at 0 K, with those charges from Berry phases, and with the electronic permittivity in HSE06, in its magnetic order", "program": "dft", "known_error": "In our tests of r²SCAN on three crystals like wurtzite, d₃₃ was 2 to 20% from the measured one, and a soft crystal's coefficients, or those whose electrons' and atoms' parts largely cancel, can be much further off; none of those tests was on a magnet."}, "notes": ["Perturbation theory here doesn't take r²SCAN with spin, so the electronic permittivity, on which k² and g rest in part, is HSE06's. In our tests HSE06's electronic permittivity was 5% below the measured one in MnO, and 7 to 25% below PBEsol+U's in four oxides.", "The coefficients are the independent ones of one domain, in Voigt's notation, with x along a and y in the plane of a and b. e is for a held strain, and d for a free crystal. Both change sign in the inverted crystal.", "The remaining notes are on the crystal's structure and ground state.", "Without a U, the gap in r²SCAN+rVV10 of a compound with moments on an open d shell can be several times too narrow.", "r²SCAN+rVV10 can choose the wrong magnetic order, or give one to a crystal that really has none."], "caution": "The crystal's structure or ground state is in some doubt; see the notes after the results.", "structure": {"cell": {"a": 6.322, "b": 6.403, "c": 7.506, "alpha": 65.15, "beta": 65.25, "gamma": 60.44}, "sites": [["Nb", "1a", 0, 0, 0], ["P", "1a", 0.6291, 0.5879, 0.1646], ["P", "1a", 0.7304, 0.6987, 0.8297], ["Se", "1a", 0.0848, 0.3825, 0.7405], ["Se", "1a", 0.2516, 0.8746, 0.2546], ["Se", "1a", 0.4156, 0.7461, 0.7475], ["Se", "1a", 0.6155, 0.2143, 0.2565], ["Se", "1a", 0.796, 0.0425, 0.7402], ["Se", "1a", 0.9247, 0.5764, 0.2484]], "relaxed_in": "r²SCAN+rVV10", "starting_structure": "a calculated one from the Alexandria database"}, "values": {"largest_longitudinal_e_C_per_m2": 0.2, "largest_longitudinal_d_pC_per_N": 6.1, "largest_shear_d_pC_per_N": 11.3, "size_of_hydrostatic_d_pC_per_N": 2.7, "largest_longitudinal_g_mV_m_per_N": 48.1, "largest_thickness_coupling_k2_percent": 0.5, "largest_shear_thickness_coupling_k2_percent": 1.3, "largest_clamped_film_e31f_C_per_m2": 0.28, "largest_harvesting_figure_GPa": 0.55, "e_C_per_m2": {"e11": 0.02, "e12": -0.03, "e13": -0.02, "e14": -0.01, "e15": 0.01, "e16": -0.19, "e21": -0.1, "e22": 0.15, "e23": 0.05, "e24": 0.04, "e25": -0.06, "e26": 0.02, "e31": 0.02, "e32": 0.02, "e33": 0.0, "e34": 0.02, "e35": 0.0, "e36": -0.06}, "d_pC_per_N": {"d11": 0.6, "d12": -0.7, "d13": -0.8, "d14": -4.2, "d15": 0.9, "d16": -9.7, "d21": -2.4, "d22": 2.8, "d23": 2.0, "d24": 4.9, "d25": -5.3, "d26": 1.8, "d31": 0.3, "d32": 0.1, "d33": -0.2, "d34": 1.1, "d35": -0.5, "d36": -2.7}}, "ground_state": {"method": "r²SCAN+rVV10", "program": "dft", "energy_above_hull_meV_per_atom": 41, "magnetic_order": "ferromagnetic", "kind_of_order_is_decided_in_this_method": false}, "notes_on_the_results": {"notes": ["Elastic constants, with the atoms free and no field: C₁₁ = 62.9, C₁₂ = 20.5, C₁₃ = 2.9, C₂₂ = 62.5, C₂₃ = 3.5, C₃₃ = 26.2, C₄₄ = 9.4, C₅₅ = 8.7 and C₆₆ = 21.0 GPa, among others.", "The longitudinal e is largest in size along (x, y, z) = (0.83, −0.50, 0.23), at +0.20 C/m². Of that, +0.12 comes from the electrons with the atoms held, and +0.08 from the atoms' shifts, to which the vibration at 83 cm⁻¹ (77% Se and 20% Nb, by kinetic energy) gives +0.28.", "A plate's most nearly longitudinal thickness vibration has a coupling k² of up to 0.5%, with the plate's normal along (x, y, z) = (−0.06, 0.67, 0.74). Along it, the static permittivity with the cell held is 9.9, and the stiffness against stretching is 33 GPa. A shear thickness vibration's k² is up to 1.3%, with the normal along (x, y, z) = (0.93, 0.00, 0.37). Its motion is along (x, y, z) = (0.00, 1.00, −0.05), with an e of 0.18 C/m² in size and a stiffness at zero field of 17.2 GPa. The static permittivity along that normal is 17.3.", "In a film that its substrate holds in the plane, the transverse coefficient e₃₁,f, which is the charge on its faces for a stretch in the plane, is up to 0.28 C/m² in size, with the film's normal along (x, y, z) = (0.82, −0.51, 0.25). With that normal, e₃₁,f is −0.28 C/m² for a stretch along (x, y, z) = (0.52, 0.85, 0.03), against −0.08 for one across that. Of the −0.28, −0.19 comes from the electrons with the atoms held, and −0.09 from the atoms' shifts, to which the vibration at 83 cm⁻¹ (77% Se and 20% Nb, by kinetic energy) gives −0.18. The harvesting figure e₃₁,f²/ε is up to 0.55 GPa, with the normal along (x, y, z) = (0.76, −0.48, 0.43), where the film's relative permittivity is 16.0.", "In size, the largest longitudinal d is 6.1 pC/N, along (x, y, z) = (0.78, −0.55, 0.31). The largest voltage coefficient g of a plate with electrodes on its faces, which is d over the free crystal's permittivity, both along its normal, is 48.1 mV m/N, along (x, y, z) = (−0.19, 0.69, 0.70). The largest shear coefficient of any cut is 11.3 pC/N in size, with the field along (x, y, z) = (−0.52, 0.85, 0.11), and the shear in a plane that contains the field. The hydrostatic coefficient, which is the polarisation that an equal pressure on all sides gives, is 2.7 pC/N in size.", "For comparison, the crystal was relaxed again and calculated wholly in PBEsol, with a U of 3.5 eV on Nb, without dispersion forces. Its volume there is 1.0% larger. Its gap on the k-mesh is then 0.87 eV. That gives a largest longitudinal e of 0.25 C/m² and d of 9.2 pC/N. That relaxation, and any run in PBEsol with phonons or Berry phases, count in this record's times, but not in its values.", "The remaining notes are on the crystal's structure and ground state.", "The crystal's relaxation began in space group R3 with 9 atoms in the primitive cell, and didn't keep that symmetry.", "The magnetic order is undecided, since an order that lay near or below parallel spins in rougher runs has no final run on this structure."]}, "run_times": {"this_property": ["r²SCAN+rVV10 finite-difference Γ-point phonons with their ground state (9 atoms, 180 k-points, spin-polarised): 25 min on 16 vCPUs (Intel Xeon).", "r²SCAN+rVV10 single point with Berry-phase polarisation, 68 runs (9 atoms, spin-polarised): from 22 s (180 k-points) to 96 s (294 k-points) on 16 vCPUs, summing to 51 min.", "HSE06 single point (9 atoms, 48 k-points, spin-polarised): 70 s on 16 vCPUs (Intel Xeon).", "HSE06 DFPT permittivity and Born charges with their ground state (9 atoms, 48 k-points, further k-points of its own for the field's response, spin-polarised): 29 min on 32 vCPUs (Intel Xeon).", "PBEsol+U single point, 4 runs (spin-polarised): from 31 s (9 atoms, 180 k-points) to 2.2 min (36 atoms, 72 k-points) on 16 vCPUs, summing to 4.8 min.", "PBEsol+U search for the lowest filling of the orbitals (36 atoms, 6 k-points, spin-polarised, light settings): 5.2 min on 16 vCPUs (Intel Xeon).", "PBEsol+U relaxation, 2 runs (36 atoms, spin-polarised): 2.4 min (50 k-points, 2 steps) and 4.8 min (24 k-points, 10 steps) on 16 vCPUs (Intel Xeon).", "PBEsol+U single point with band energies, 3 runs (9 atoms, 180 k-points, spin-polarised): from 24 s (bands at 30 k-points) to 65 s (bands at 343 k-points) on 16 vCPUs (Intel Xeon), summing to 2.0 min.", "PBEsol+U DFPT Γ-point phonons, permittivity and Born charges with their ground state (9 atoms, 100 k-points, further k-points of its own for the field's response, spin-polarised): 4.2 min on 16 vCPUs (Intel Xeon).", "PBEsol+U single point with Berry-phase polarisation, 13 runs (9 atoms, 294 k-points, spin-polarised): 23 to 72 s each on 16 vCPUs, summing to 9.5 min.", "Together these used 45 vCPU-hours."]}}